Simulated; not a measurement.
{"formula": "PdPS", "space_group": "Pbcn", "property": "band gap", "method": {"name": "HSE06, without phonons or spin–orbit coupling, but for the values that name the coupling", "program": "dft", "known_error": "In our tests on nine compounds of Pd, Pt or Ir without moments, none an oxide, fluoride or chloride, HSE06 missed the measured gap by 0.3 eV on average, either way."}, "notes": ["HSE06's band edges were sought on its k-mesh, at points where the ground state's bands lie at or near their edges, and where its own levels pointed to a narrower gap. So a place that symmetry doesn't fix is usually taken from those bands, and is only rough.", "Coordinates of k are in the reciprocal axes of the conventional cell."], "caution": "The crystal's structure or ground state is in some doubt; see the notes after the results.", "structure": {"cell": {"a": 13.397, "b": 5.686, "c": 5.705}, "sites": [["Pd", "8d", 0.1128, 0.2468, 0.1588], ["P", "8d", 0.0815, 0.1305, 0.7811], ["S", "8d", 0.1525, 0.364, 0.5455]], "relaxed_in": "r²SCAN+rVV10", "starting_structure": "a calculated one from the Materials Project"}, "values": {"band_gap_eV": 1.81, "gap_type": "indirect", "valence_top_at": "near k = (0, 0.23, 0.17)", "conduction_bottom_at": "near k = (0.44, 0.5, 0.43)", "least_direct_gap_eV": 1.97, "least_direct_gap_at": "near k = (0.42, 0.46, 0.38)", "band_gap_with_spin_orbit_eV": 1.8}, "measured": ["Measured: band gap 1.45 eV.", "Measured: band gap 1.4 eV (single crystal, 300 to 450 K, thermal gap, twice the activation energy, resistivity vs temperature).", "Measured: optical gap 1.38 eV (single crystal, 298 K, optical transmission)."], "ground_state": {"method": "r²SCAN+rVV10", "program": "dft", "energy_above_hull_meV_per_atom": 0, "band_gap_eV": 1.03, "magnetic_order": "none"}, "notes_on_the_results": {"notes": ["The gap with spin–orbit coupling is HSE06's, less the 0.01 eV that the coupling takes from the gap in r²SCAN on this structure.", "The remaining notes are on the crystal's structure and ground state.", "Learned potentials relaxed some other structures of this formula and put them higher, and DFT didn't calculate them, so one may still be lower."]}, "run_times": {"this_property": ["HSE06 single point with band energies (24 atoms, 36 k-points, bands at 3 k-points): 39 s on 32 vCPUs (AMD EPYC).", "r²SCAN single point (24 atoms, 24 k-points): 19 s on 4 vCPUs (Intel Xeon 6975P-C).", "r²SCAN single point (24 atoms, 100 k-points): 8 s on 16 vCPUs (AMD EPYC).", "r²SCAN single point with band energies (24 atoms, 24 k-points, bands at 73 k-points): 24 s on 16 vCPUs (Intel Xeon).", "r²SCAN single point with band energies, 3 runs (24 atoms, 24 k-points): from 17 s (bands at 31 k-points) to 67 s (bands at 41 k-points) on 4 vCPUs, summing to 1.9 min.", "r²SCAN+SOC single point with band energies (24 atoms, 24 k-points, with a search for the band edges over many further k-points): 31 s on 16 vCPUs (AMD EPYC).", "Together these used 46 vCPU-minutes.", "Of these, the runs added for a study of the band edges with spin–orbit coupling (methods run: r²SCAN, r²SCAN+SOC) used 26 vCPU-minutes.", "A calculation may also rest on runs that weren't added for it."]}}